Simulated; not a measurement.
{"film": "amorphous In–Ga–Zn oxide (In:Ga:Zn = 1:1:4)", "defect": "two H in an oxygen vacancy", "series": "Pairs of H in oxygen vacancies in amorphous In–Ga–Zn oxide (In:Ga:Zn = 1:1:4), from site to site", "method": "Plane-wave PAW DFT in our DFT code, at the one k-point (¼, ¼, ¼) and at the film's own fixed lattice. r²SCAN found the structures, with the middle of a smooth cutoff at 330 eV in the searches and then at 540 eV. HSE06, DD-PBE0 and HISS are single points at those structures, at 510 eV. DD-PBE0 has 1/ε∞ = 0.272 of exact exchange, by the film's calculated ε∞, and HISS is a double range-separated hybrid. An even number of electrons was relaxed without spin, and then tested for a lower magnetic state in r²SCAN, but in the hybrids only at saddles with a narrow gap. \"HSE06, relaxed\" is no single point, but has each structure converged again in HSE06. At each charge DFT relaxed starting structures about the site, and for a full shell that stayed there a learned potential proposed more. The lowest form at the site was taken, which needn't be the lowest in the cell. Where hops were searched, it then settled, step by step, into any lower minimum that it reaches with its electrons kept, either over less than 0.2 eV or, if that minimum is no hop away, by a way no higher than its lowest hop. Values are for the settled form unless they say otherwise. At charge 0 only forms with both H on metals were searched, and others may lie lower. At +2, which was searched less widely, the pair is H₂, or one H on metal with a hydroxyl near it. A formation energy has the Fermi level at the conduction edge, counts O from ½O₂ and H from ½H₂ at rest, and has Kumagai and Oba's correction for a charge's images. A level (q/q′) is the Fermi level at which those charges tie. Levels are counted from the same method's conduction edge in the perfect cell, with its atoms at rest, so a negative one is in the gap and a positive one in the band. That edge is at Γ, from a 2×2×2 mesh. Electrons that spread over more than a quarter of the atoms are the band's, and give no value. Atoms' shares and charges, lengths and harmonic wavenumbers are r²SCAN's. A free energy adds the ideal gas and three modes for each atom that comes or goes, and no other change in the film's vibrations or edges. To see whether the glass itself had relaxed, each full shell's form was undone, with any missing O put back in the best of up to 25 holes. A form one hop away wasn't, and may include such a gain. It's the end of one of the lowest few hops, and others may end lower. In, Ga and Zn count as bonded to O within 2.65, 2.35 and 2.5 Å, and to H within 2.45, 2.2 and 2.25. A bond to O is broken or made if it passes that by 0.15 Å on both sides. Coordinates are in Å from the O, the vacant site, the H or the middle of two H.", "film's_making": "The film is modelled by 6 cubic, periodic and stoichiometric cells of 156 atoms, with no surface and no hydrogen of their own. A learned potential cooled each from a melt, at 10 K/ps from 1,900 to 700 K, at no pressure. 2 more of this film's cells were dropped for beginning to crystallise. r²SCAN relaxed the cells to zero pressure, though a cube keeps a shear stress of about 1 GPa, and aged them: it put a vacancy (neutral, and +2) or a proton at each O, or a hydride beside each metal atom, relaxed, undid that and relaxed again, and kept any form that was over 0.04 eV lower with no O–O or metal–metal bond. A wider search can still find lower ones. A sputtered or ALD film isn't made so, and its structure may differ.", "known_errors": "At 34 sites r²SCAN's search was repeated with twice the effort and another seed. Of their 60 forms, 49 kept their energy within 0.05 eV. Seven came out lower, by up to 0.4 eV (about 30% of r²SCAN's gap), and four higher, by up to 0.75. Forms in five compositions were relaxed again in cells eight times as large, in r²SCAN at the lower cutoff and with no new search. Some bare vacancies then gave their electrons to the band, and fell by 0.4 to 1.5 eV (30% of r²SCAN's gap or more), so the small cell can hold forms that a film wouldn't. They were all three neutral ones whose filled level lay within 0.3 eV of the conduction edge, three of 13 from there to 0.7, and seven of nine at +1 within 0.6, but none of 13 deeper forms. With electrons kept at the defect, 39 levels moved by 0.05 eV (root mean square; 4% of that gap), and 81 formation energies by 0.06, but 20 others, in which more than five atoms move over 0.5 Å, by 0.18 (15%). At the same structures, 16 r²SCAN levels differed in VASP by 0.04 eV, and 40 formation energies by 0.07 (root mean squares; 3 and 5% of the gap). From each method's conduction edge, 29 levels lay on average 0.57 eV higher in r²SCAN than in the RPA with G₀W₀'s edge, and 0.40 higher in HSE06 (19 and 14% of G₀W₀'s gap). DD-PBE0's and HISS's differed from the RPA's by 2 and 5% of it (root mean squares), though their gaps are 17% wider.", "lab_check": "We found no measured thermodynamic level or formation energy of this defect in an amorphous film, so those and their trends with composition are unchecked. HSE06's gap of amorphous InGaZnO₄ is 21% under measured ones, and DD-PBE0's and HISS's are 8 to 9% over.", "cell": {"atoms": "In12 Ga12 Zn48 O84", "side_Å": 12.43, "film's_density_g/cm³": 5.7}, "site": "cell 2, site 110 (Zn4), an O that was chosen at random, apart from its cell's others", "that_O_in_the_perfect_film": {"its_metals_(and_how_many_O_each_has)": "Zn at 1.94 Å (4 O), Zn at 1.99 Å (4 O), Zn at 2.01 Å (4 O), Zn at 2.02 Å (4 O)", "Bader_charge_e": -1.28, "electron's_potential_energy_over_the_mean_at_O_eV": -0.15, "atoms_within_3.5_Å_xyz": "O 0.00 0.00 0.00; Zn -1.61 0.91 -0.59; Zn 1.94 0.47 0.02; Zn 0.18 -1.94 -0.51; Zn -0.02 -0.38 1.98; O 0.61 -2.25 1.49; O -1.85 -1.13 2.21; O -1.14 2.09 -2.13; O 2.26 2.08 -1.03; O 2.55 0.97 1.78; O -1.51 -2.95 -0.45; O -3.37 -0.03 -0.30"}, "cell's_gap_eV": {"r²SCAN": 1.26, "HSE06": 2.4, "DD-PBE0": 3.3, "HISS": 3.3, "HSE06, relaxed": 2.43}, "calculated_static_permittivity_in_the_correction": 12.2, "charges": [{"charge": "+2", "starting_structures": "31", "hydrogen_is": "one H on metal and a hydroxyl", "hydrogen": [{"nearest_O_Å": 2.956, "its_metals": "Zn at 1.67 Å (3 O), Zn at 1.79 Å (4 O)", "other_H_Å": 3.118, "Bader_charge_e": -0.45}, {"nearest_O_Å": 0.976, "next_O_Å": 2.2, "between_those_O_Å": 3.17, "nearest_O's_metals": "Zn at 2.01 Å (5 O), Zn at 2.05 Å (4 O), Zn at 2.12 Å (5 O)", "other_H_Å": 3.118, "Bader_charge_e": 0.59}], "from_the_chosen_site_Å": 1.37, "film's_change": {"furthest_move": "Zn by 1.09 Å", "move_over_0.5_Å": "5 Zn and 7 O", "bonds_broken": "2 In–O and 4 Zn–O", "bonds_made": "1 In–O and 9 Zn–O"}, "atoms_within_3.5_Å_xyz": "Zn -0.45 -0.18 -1.38; H -0.68 1.27 -0.59; H 0.68 -1.27 0.59; O 0.37 -1.13 1.51; Zn 0.03 0.79 2.13; O 1.00 -1.46 -1.58; O -1.74 -1.48 -0.65; Zn -1.70 -1.55 1.31; Zn 2.03 1.93 -0.05; O -1.92 0.33 2.14; O 1.76 1.82 1.79; Zn 2.75 -1.05 -1.03; Zn -2.17 2.16 -1.02; O 3.10 0.86 -1.21; O -0.57 -0.19 -3.40", "H's_wavenumbers_cm⁻¹": [3553, 1350, 945, 904, 776, 584], "formation_energy_eV": {"r²SCAN": 2.49, "HSE06": 2.78, "DD-PBE0": 3.56, "HISS": 3.75, "HSE06, relaxed": 2.84}, "of_which_the_images'_correction_in_r²SCAN_eV": 0.4, "to_add_for_a_free_energy_eV": {"note": "Those two gases can't be in equilibrium together. In H₂, water sets a far lower potential for O, which wasn't calculated."}}, {"charge": "+1", "starting_structures": "2, of which 1 trapped their charge elsewhere in the film and 1 gave electrons to the conduction band", "no_form": "r²SCAN found none here, and the hybrids weren't tried."}, {"charge": "0", "starting_structures": "39", "hydrogen_is": "two H on metals", "hydrogen": [{"nearest_O_Å": 2.649, "its_metals": "Zn at 1.66 Å (3 O), Zn at 1.77 Å (3 O)", "other_H_Å": 2.689, "Bader_charge_e": -0.47}, {"nearest_O_Å": 2.747, "its_metals": "Zn at 1.65 Å (3 O), Zn at 1.76 Å (3 O)", "other_H_Å": 2.689, "Bader_charge_e": -0.44}], "from_the_chosen_site_Å": 0.96, "film's_change": {"furthest_move": "O by 1.24 Å", "move_over_0.5_Å": "12 O, 6 Zn and 1 In", "bonds_broken": "2 In–O and 7 Zn–O", "bonds_made": "1 In–O and 10 Zn–O"}, "atoms_within_3.5_Å_xyz": "Zn -0.93 0.60 -0.29; H 0.25 0.85 1.01; H -0.25 -0.85 -1.01; Zn 0.59 -0.36 2.10; Zn 0.82 -2.05 -0.64; O -0.33 1.76 -1.86; O 1.82 -1.60 1.07; O -2.84 -0.20 0.06; O -0.99 -1.46 2.28; Zn 2.96 -0.11 0.43; O -1.89 2.30 0.42; O 2.81 1.53 -0.61; Ga -2.74 -1.13 1.62", "H's_wavenumbers_cm⁻¹": [1595, 1482, 985, 765, 618, 539], "formation_energy_eV": {"r²SCAN": 3.07, "HSE06": 3.01, "DD-PBE0": 3.01, "HISS": 3.15, "HSE06, relaxed": 3.01}, "to_add_for_a_free_energy_eV": {"note": "Those two gases can't be in equilibrium together. In H₂, water sets a far lower potential for O, which wasn't calculated."}}], "level_(+2/0)_from_the_conduction_edge_eV": {"r²SCAN": 0.29, "HSE06": 0.12, "DD-PBE0": -0.28, "HISS": -0.3, "HSE06, relaxed": 0.09}, "stable_charge_at_the_conduction_edge,_before_any_hop": {"r²SCAN": "+2", "HSE06": "+2", "DD-PBE0": "0", "HISS": "0", "HSE06, relaxed": "+2"}, "those_methods_agree_on_it": false, "notes": ["At charge 0, the film doesn't go back once the defect is undone, but in r²SCAN stays 0.08 eV over where it began."], "note_on_the_runs": "A run of rough relaxations has up to four, with the time of all and the steps of the longest.", "run_times": ["rough r²SCAN relaxations of a search, in our DFT code, 36 runs (156 to 157 atoms): 28 to 797 s each on 8 vCPUs (AMD EPYC, Intel Xeon).", "relaxations with a learned potential, and not DFT, 2 runs (157 atoms): 5 to 6 s each on one shared H100.", "r²SCAN relaxation and single point, in our DFT code, 5 runs (156 to 157 atoms): 187 to 219 s each on 8 vCPUs (AMD EPYC).", "single points in HSE06, DD-PBE0, HISS, with the search for lower states, in our DFT code, 3 runs (156 to 157 atoms): 35 to 54 s each on one H200.", "HSE06 relaxation and single point, in our DFT code, 3 runs (156 to 157 atoms): 18 to 39 s each on one H200.", "r²SCAN force constants by finite differences, in our DFT code, 3 runs (156 to 157 atoms): 259 to 500 s each on 8 vCPUs (AMD EPYC).", "the molecule O₂ in each method, in our DFT code (2 atoms): 50 s on one H200.", "the molecule H₂ in each method, in our DFT code (2 atoms): 51 s on one H200.", "single points in r²SCAN, HSE06, DD-PBE0, HISS, with the search for lower states, in our DFT code (156 atoms): 108 s on one H200.", "single points in HSE06, with the search for lower states, in our DFT code (156 atoms): 43 s on one H200."]}